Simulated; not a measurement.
{"material": "CaAl₂ on O-terminated diamond(001)", "family": "contacts to diamond", "design": {"semiconductor": "diamond", "face": "(001)", "contact": "CaAl2", "termination": "O"}, "name": "CaAl₂ on O-terminated diamond(001)", "semiconductor": "diamond", "semiconductor_face": "(001)", "contact": "CaAl2", "contact_structure": "relaxed from COD 1010450", "contact_space_group": "Fd-3m", "spin": "none, so any magnetic order is left out", "terminating_element": "O", "segregated_element": null, "method": "Periodic cells of alternating semiconductor and contact, each with two interfaces and its own orientation of the contact, which takes the strain. The learned potential PET-MAD chose each cell's endings and arrangement. Our DFT code then relaxed all but the semiconductor's middle in r²SCAN (PAW, 480 eV). A barrier joins r²SCAN's Fermi level to the bulk's HSE06 band edges through the electrostatic potential in that middle, with spin–orbit coupling in the valence edge. It and the interface energy are means of the cell's two interfaces. The interface energy is against the bulk semiconductor and the strained contact, whose strain energy is the learned potential's, at the chemical potentials given, which are in the middle of any range that is left free, and against the pure element for any added atoms. That with no reservoir has each cell at the potentials that favour it least, of those that the two crystals allow. A relaxation has settled once its forces are under 0.12 eV/Å and the next step promises under 0.03 eV, or once they are under 0.35 eV/Å and two steps have gained under 0.03 eV.", "check_against_measurements": {"summary": "This method failed its comparison with measurements on such contacts. Against published hole barriers of 38 contacts on bare or terminated diamond, it was 0.62 eV off (root mean square), and 0.31 eV too high on average. The difference between two contacts or terminations was 0.66 eV off, which ties with the 0.67 eV of predicting none. Compounds and interface energies are unchecked. That comparison came before terminated faces were made to keep their order, and a rerun of most of those cases was no better. The calculated gap is 5.30 eV, against a measured 5.47 (as quoted by Baumann and Nemanich, Journal of Applied Physics 83, 2072, 1998). So these values are this method's, and aren't known to be a real contact's.", "properties": {}}, "notes": ["with one cell, the barrier is that of the arrangement found, and another search could give a different one", "the interface energy includes the added atoms' binding, against their own gas or crystal, so it can be negative", "every interface is clean and at 0 K; the search lets the outer 3 to 4 Å of each crystal mix, which for a reactive metal can take up most or all of the contact, as that may be only 11 Å thick", "the search is short and can miss the lowest arrangement, and the barriers have no image lowering or band bending", "the k-mesh is shifted to leave out the zone's centre, so states at a band's very edge aren't sampled; a negative barrier means that the Fermi level lies in the band, and its size is rough", "VASP supplied the band edges' small steps from the k-mesh to the true extrema, and the spin–orbit shift", "each face has one terminating atom for each of its outer atoms, and the search favoured arrangements that keep that layer on it under the contact"], "electron_barrier_eV": 4.56, "hole_barrier_eV": 0.74, "hse06_band_gap_eV": 5.3, "interface_energy_J_per_m2": -3.74, "interface_energy_with_no_reservoir_J_per_m2": -3.67, "values_are": "means over the cells", "cells_without_a_result": 0, "barrier_standard_error_eV": 0.52, "barrier_standard_error_is": "from the 0.52 eV by which such a contact's cells usually scatter", "chemical_potentials_against_the_elements_eV": {"C": 0.0, "Ca": -0.55, "Al": -0.27}, "cells": [{"contact_face": "(100)", "contact_strains_percent": [-0.3, -0.3], "area_angstrom2": 31.7, "formula": "C90Al11Ca6O10", "electron_barrier_eV": 4.56, "hole_barrier_eV": 0.74, "interface_energy_J_per_m2": -3.74, "k_mesh": [6, 6, 1], "largest_force_eV_per_angstrom": 0.259, "relaxation_settled": true, "thickest_mixed_layer_angstrom": 0.0, "contact_atoms": 17, "contact_atoms_over_3.6_angstrom_from_the_semiconductors": 13, "structure_from_the_learned_potential": {"lattice_angstrom": [[2.518, 5.035, 0.0], [-5.035, 2.518, 0.0], [-3.313, -0.556, 31.314]], "species": ["Al", "Al", "Ca", "Al", "Ca", "Al", "O", "O", "O", "O", "O", "C", "C", "C", "C", "C", "C", "C", "C", "C", "C", "C", "C", "C", "C", "C", "C", "C", "C", "C", "C", "C", "C", "C", "C", "C", "C", "C", "C", "C", "C", "C", "C", "C", "C", "C", "C", "C", "C", "C", "C", "C", "C", "C", "C", "C", "C", "C", "C", "C", "C", "C", "C", "C", "C", "C", "C", "C", "C", "C", "C", "C", "C", "C", "C", "C", "C", "C", "C", "C", "C", "C", "C", "C", "C", "C", "C", "C", "C", "C", "C", "C", "C", "C", "C", "C", "C", "C", "C", "C", "C", "O", "O", "O", "O", "O", "Al", "Ca", "Al", "Al", "Ca", "Al", "Al", "Ca", "Al", "Al", "Ca"], "cartesian_positions_angstrom": [[-0.54, 5.487, -14.228], [-1.8, 2.949, -14.238], [0.049, 0.465, -13.214], [0.087, 3.586, -12.536], [-2.504, 1.373, -10.509], [0.059, 3.569, -9.952], [1.218, 4.898, -9.324], [-1.192, 4.904, -9.318], [-3.777, 4.987, -9.233], [-1.215, 2.494, -9.217], [-3.818, 2.49, -9.161], [1.262, 4.604, -7.989], [-1.264, 4.613, -7.984], [-3.798, 2.516, -7.947], [1.269, 2.878, -7.956], [-1.272, 2.928, -7.932], [-2.536, 7.514, -7.152], [0.005, 4.946, -7.13], [-2.514, 5.029, -7.124], [-2.527, 2.568, -7.131], [-0.012, 2.591, -7.096], [0.011, 6.277, -6.278], [-0.023, 1.271, -6.273], [-2.469, 6.279, -6.215], [-2.566, 3.791, -6.204], [0.004, 3.772, -6.156], [-1.262, 1.255, -5.366], [-1.238, 6.3, -5.347], [-3.802, 3.777, -5.342], [1.276, 3.777, -5.318], [-1.276, 3.784, -5.316], [-1.268, 2.51, -4.456], [1.269, 5.039, -4.454], [-3.776, 2.519, -4.452], [1.258, 2.52, -4.447], [-1.259, 5.045, -4.448], [0.0, 5.036, -3.561], [-2.518, 2.518, -3.561], [-2.518, 5.036, -3.561], [0.0, 0.0, -3.561], [0.0, 2.518, -3.561], [0.0, 6.294, -2.67], [-2.518, 3.777, -2.67], [-2.518, 6.294, -2.67], [0.0, 1.259, -2.67], [0.0, 3.777, -2.67], [1.259, 3.777, -1.78], [-1.259, 1.259, -1.78], [-1.259, 3.777, -1.78], [-1.259, 6.294, -1.78], [-3.777, 3.777, -1.78], [1.259, 5.036, -0.89], [-1.259, 2.518, -0.89], [-1.259, 5.036, -0.89], [-3.777, 2.518, -0.89], [1.259, 2.518, -0.89], [-2.518, 5.036, 0.0], [0.0, 0.0, 0.0], [0.0, 2.518, 0.0], [0.0, 5.036, 0.0], [-2.518, 2.518, 0.0], [-2.518, 6.294, 0.89], [0.0, 1.259, 0.89], [0.0, 3.777, 0.89], [-2.518, 1.259, 0.89], [-2.518, 3.777, 0.89], [-1.259, 3.777, 1.78], [-1.259, 6.294, 1.78], [-3.777, 3.777, 1.78], [1.259, 3.777, 1.78], [-1.259, 1.259, 1.78], [-1.259, 5.036, 2.67], [-3.777, 2.518, 2.67], [1.259, 2.518, 2.67], [1.259, 5.036, 2.67], [-1.259, 2.518, 2.67], [0.0, 2.518, 3.561], [0.0, 5.036, 3.561], [-2.518, 2.518, 3.561], [-2.518, 5.036, 3.561], [0.0, 0.0, 3.561], [-2.521, 6.29, 4.416], [-2.503, 1.261, 4.448], [-0.02, 3.771, 4.449], [0.007, 1.267, 4.476], [-2.529, 3.777, 4.473], [1.24, 3.786, 5.272], [-1.248, 6.301, 5.293], [-1.227, 1.254, 5.357], [-1.31, 3.77, 5.382], [-3.768, 3.785, 5.404], [1.269, 4.997, 6.17], [-1.293, 5.078, 6.222], [1.255, 2.612, 6.25], [-3.772, 2.457, 6.249], [-1.248, 2.483, 6.297], [0.002, 5.014, 6.992], [-2.535, 7.192, 7.071], [-2.562, 5.568, 7.133], [0.026, 2.609, 7.154], [-2.515, 2.356, 7.183], [0.001, 3.884, 7.831], [0.019, 6.08, 7.869], [-2.536, 3.17, 8.196], [-0.052, 0.109, 8.349], [-2.75, 5.343, 8.502], [-4.078, 4.042, 8.653], [-0.93, 4.816, 9.657], [-0.664, 1.813, 11.165], [-3.27, 3.06, 11.283], [1.774, 3.68, 11.982], [-1.325, 3.712, 13.014], [-0.094, 6.158, 12.986], [-4.504, 3.675, 14.095], [0.548, 4.301, 15.113], [-1.97, 5.558, 15.078], [-1.968, 2.405, 16.003]]}, "structure_relaxed_in_r2scan": {"lattice_angstrom": [[2.518, 5.035, 0.0], [-5.035, 2.518, 0.0], [-3.314, -0.483, 31.011]], "species": ["Al", "Al", "Ca", "Al", "Ca", "Al", "O", "O", "O", "O", "O", "C", "C", "C", "C", "C", "C", "C", "C", "C", "C", "C", "C", "C", "C", "C", "C", "C", "C", "C", "C", "C", "C", "C", "C", "C", "C", "C", "C", "C", "C", "C", "C", "C", "C", "C", "C", "C", "C", "C", "C", "C", "C", "C", "C", "C", "C", "C", "C", "C", "C", "C", "C", "C", "C", "C", "C", "C", "C", "C", "C", "C", "C", "C", "C", "C", "C", "C", "C", "C", "C", "C", "C", "C", "C", "C", "C", "C", "C", "C", "C", "C", "C", "C", "C", "C", "C", "C", "C", "C", "C", "O", "O", "O", "O", "O", "Al", "Ca", "Al", "Al", "Ca", "Al", "Al", "Ca", "Al", "Al", "Ca"], "cartesian_positions_angstrom": [[-0.543, 5.446, -14.276], [-1.866, 2.841, -14.303], [-0.046, 0.414, -13.189], [-0.145, 3.591, -12.558], [-2.518, 1.38, -10.487], [0.063, 3.581, -9.926], [1.224, 4.923, -9.333], [-1.186, 4.922, -9.322], [-3.776, 4.983, -9.255], [-1.223, 2.508, -9.238], [-3.822, 2.486, -9.16], [1.268, 4.604, -7.99], [-1.258, 4.615, -7.983], [-3.79, 2.52, -7.952], [1.278, 2.879, -7.968], [-1.272, 2.928, -7.938], [-2.528, 7.512, -7.152], [0.009, 4.957, -7.139], [-2.511, 5.031, -7.137], [-2.522, 2.565, -7.136], [-0.005, 2.596, -7.11], [0.018, 6.279, -6.281], [-0.015, 1.276, -6.283], [-2.47, 6.277, -6.215], [-2.569, 3.794, -6.206], [0.003, 3.782, -6.162], [-1.252, 1.258, -5.372], [-1.238, 6.29, -5.349], [-3.8, 3.779, -5.34], [1.272, 3.774, -5.32], [-1.274, 3.784, -5.318], [-1.266, 2.516, -4.454], [1.266, 5.039, -4.453], [-3.775, 2.515, -4.454], [1.256, 2.519, -4.442], [-1.257, 5.039, -4.443], [0.0, 5.036, -3.561], [-2.518, 2.518, -3.561], [-2.518, 5.036, -3.561], [0.0, 0.0, -3.561], [0.0, 2.518, -3.561], [0.0, 6.294, -2.67], [-2.518, 3.777, -2.67], [-2.518, 6.294, -2.67], [0.0, 1.259, -2.67], [0.0, 3.777, -2.67], [1.259, 3.777, -1.78], [-1.259, 1.259, -1.78], [-1.259, 3.777, -1.78], [-1.259, 6.294, -1.78], [-3.777, 3.777, -1.78], [1.259, 5.036, -0.89], [-1.259, 2.518, -0.89], [-1.259, 5.036, -0.89], [-3.777, 2.518, -0.89], [1.259, 2.518, -0.89], [-2.518, 5.036, 0.0], [0.0, 0.0, 0.0], [0.0, 2.518, 0.0], [0.0, 5.036, 0.0], [-2.518, 2.518, 0.0], [-2.518, 6.294, 0.89], [0.0, 1.259, 0.89], [0.0, 3.777, 0.89], [-2.518, 1.259, 0.89], [-2.518, 3.777, 0.89], [-1.259, 3.777, 1.78], [-1.259, 6.294, 1.78], [-3.777, 3.777, 1.78], [1.259, 3.777, 1.78], [-1.259, 1.259, 1.78], [-1.259, 5.036, 2.67], [-3.777, 2.518, 2.67], [1.259, 2.518, 2.67], [1.259, 5.036, 2.67], [-1.259, 2.518, 2.67], [0.0, 2.518, 3.561], [0.0, 5.036, 3.561], [-2.518, 2.518, 3.561], [-2.518, 5.036, 3.561], [0.0, 0.0, 3.561], [-2.517, 6.296, 4.421], [-2.501, 1.258, 4.445], [-0.022, 3.777, 4.445], [0.013, 1.263, 4.473], [-2.528, 3.77, 4.474], [1.24, 3.783, 5.272], [-1.242, 6.295, 5.299], [-1.228, 1.253, 5.355], [-1.306, 3.772, 5.38], [-3.763, 3.778, 5.404], [1.273, 4.998, 6.17], [-1.287, 5.077, 6.226], [1.254, 2.604, 6.234], [-3.771, 2.455, 6.26], [-1.242, 2.485, 6.295], [0.009, 5.009, 6.986], [-2.535, 7.176, 7.074], [-2.56, 5.556, 7.122], [0.035, 2.603, 7.137], [-2.511, 2.341, 7.195], [-0.005, 3.886, 7.818], [0.029, 6.077, 7.863], [-2.54, 3.139, 8.254], [-0.049, 0.09, 8.364], [-2.754, 5.324, 8.493], [-4.101, 4.042, 8.6], [-0.948, 4.756, 9.596], [-0.587, 1.753, 11.119], [-3.279, 2.995, 11.256], [1.783, 3.609, 11.797], [-1.279, 3.679, 12.792], [-0.085, 6.047, 12.768], [-4.496, 3.614, 13.914], [0.521, 4.283, 14.822], [-1.971, 5.536, 14.845], [-1.983, 2.378, 15.698]]}}], "notes_on_the_results": {"notes": ["the search could add or remove atoms at the chemical potentials given, as if from a reservoir, and the interface energy includes what that gained; had the two crystals been their only source, with pure elements left over, the same cells would give −3.67 J/m², or less if those elements reacted in turn"]}, "run_times": ["structure search with the learned potential PET-MAD (117 atoms): 1,143 s on 16 vCPUs (AMD EPYC).", "r²SCAN relaxation in our DFT code (117 atoms): 154 s on 16 vCPUs (Intel Xeon).", "r²SCAN single point in our DFT code (117 atoms): 331 s on 16 vCPUs (Intel Xeon)."]}